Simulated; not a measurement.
{"formula": "Cs2RbPbBr5", "space_group": "Immm", "property": "relaxed structure and formation energy", "method": {"name": "r²SCAN+rVV10", "program": "dft"}, "notes": ["A learned potential took the relaxation's first steps, and DFT finished it. No distortion of lower symmetry was looked for, except any that an order of spins or orbitals brings, so the crystal may be unstable against one.", "The values with spin–orbit coupling rest on a further run, with no atom moved. All the others leave it out. In our tests on four compounds of Pb, formation energies lay 0.12 eV per atom below measured enthalpies on average without the coupling, and 0.03 below with it.", "The hull is built from a list of measured and predicted phases of these elements, in the same method. Most of those were relaxed by a learned potential and then loosely by DFT, which in a few left the potential's cell as it was.", "Without spin–orbit coupling, which lowers free atoms of Tl, Pb, Bi and Po, the cohesive energy is too high.", "A label such as Br1 counts that element's sites, in the structure's order.", "The formation energy is relative to bcc Cs, bcc Rb, fcc Pb and solid Br₂.", "Our list of phases has no other structure of this formula, so none was compared.", "Without spin–orbit coupling, the gap in r²SCAN+rVV10 of a halide of Tl or Pb is typically about 10% too narrow.", "With spin–orbit coupling a gap in r²SCAN+rVV10 is usually too narrow, so it needn't be nearer the real one than the gap without."], "structure": {"cell": {"a": 5.73, "b": 8.047, "c": 17.315}, "sites": [["Cs", "4i", 0, 0, 0.2964], ["Rb", "2b", 0, 0.5, 0.5], ["Pb", "2d", 0.5, 0, 0.5], ["Br", "2c", 0.5, 0.5, 0], ["Br", "8l", 0, 0.2414, 0.1252]], "relaxed_in": "r²SCAN+rVV10", "before_relaxation": {"source": "a calculated one from the Alexandria database", "space_group": "Immm", "cell": {"a": 5.847, "b": 8.308, "c": 17.543}, "sites": [["Cs", "4i", 0, 0, 0.2952], ["Rb", "2b", 0, 0.5, 0.5], ["Pb", "2d", 0.5, 0, 0.5], ["Br", "2c", 0.5, 0.5, 0], ["Br", "8l", 0, 0.2455, 0.1253]]}}, "values": {"formation_energy_eV_per_atom": -1.65, "energy_above_hull_meV_per_atom": 85, "cohesive_energy_eV_per_atom": 3.08, "band_gap_eV": 3.01, "gap_is_direct": false, "least_direct_gap_eV": 3.11, "density_g_per_cm3": 3.98, "volume_Å3_per_atom": 44.36, "magnetic_order": "none", "formation_energy_with_spin_orbit_eV_per_atom": -1.618, "band_gap_with_spin_orbit_eV": 2.38, "least_direct_gap_with_spin_orbit_eV": 2.49, "dimensions_of_bonding": 3, "is_polar": false, "nearest_neighbours_Å": {"Pb–Br": 2.86, "Cs–Br": 3.52, "Rb–Br": 4.02}, "neighbours": {"Cs": "7 Br (1 at 3.52, 2 at 3.54 and 4 at 3.79 Å)", "Rb": "10 Br (2 at 4.02 and 8 at 4.08 Å)", "Pb": "6 Br (2 at 2.86 and 4 at 3.01 Å) [PbBr₆ octahedron]", "Br1": "2 Pb at 2.86 Å (180° apart), 2 Cs at 3.52 Å and 2 Rb at 4.02 Å", "Br2": "1 Pb at 3.01 Å, 3 Cs (1 at 3.54 and 2 at 3.79 Å) and 2 Rb at 4.08 Å"}, "lowest_mixture_of_other_formulas": [{"formula": "Cs3RbPbBr6", "space_group": "R-3c", "share_of_atoms": 0.815, "formation_energy_eV_per_atom": -1.798, "structure_is_from": "our own calculations"}, {"formula": "RbPb2Br5", "space_group": "I4/mcm", "share_of_atoms": 0.127, "formation_energy_eV_per_atom": -1.324, "structure_is_from": "the Materials Project"}, {"formula": "Rb4PbBr6", "space_group": "R-3c", "share_of_atoms": 0.058, "formation_energy_eV_per_atom": -1.75, "structure_is_from": "the Materials Project"}], "energy_above_that_mixture_meV_per_atom": 85}, "notes_on_the_results": {"notes": ["Through its 6 Br, Pb shares corners with 2 Pb (Pb–Br–Pb 180°). That count leaves out Cs and Rb.", "No moments survive from a start with parallel spins.", "The band gap is indirect, from the zone-boundary point k = (0.5, 0.5, 0) to the zone-boundary point k = (0.5, 0, 0.5). The least direct gap lies at the zone-boundary point k = (0.5, 0.5, 0). Here k is in the reciprocal axes of the conventional cell."], "on_the_method": {"known_error": "On compounds with a large volume per atom in our tests, it missed measured formation enthalpies by 0.06 eV per atom and volumes by 1.7% on average. Its competing phases and elements may have used any of our builds. Put on one zero, their energies agreed within 0.13 meV per atom in nine of ten, but about one magnetic run in fifty ended in another state."}}, "run_times": {"relaxation_and_ground_state": ["The learned potential PET-MAD, first guess at the structure, which DFT may not use (9 atoms): 13 s on 4 vCPUs (AMD EPYC).", "r²SCAN+rVV10 single point, 2 runs (9 atoms): 6 s (16 k-points) and 15 s (24 k-points, spin-polarised) on 4 vCPUs (Intel Xeon).", "r²SCAN+rVV10 relaxation (9 atoms, 24 k-points, 6 steps): 30 s on 4 vCPUs (Intel Xeon).", "r²SCAN+rVV10 relaxation (9 atoms, 120 k-points, 2 steps): 9 s on 16 vCPUs (Intel Xeon).", "r²SCAN+rVV10 single point with band energies (9 atoms, 24 k-points, bands at 60 k-points): 9 s on 16 vCPUs (Intel Xeon).", "r²SCAN+rVV10 single point with band energies (9 atoms, 24 k-points, bands at 33 k-points): 11 s on 4 vCPUs (Intel Xeon).", "r²SCAN+rVV10+SOC single point with band energies, 2 runs (9 atoms, 16 k-points): 12 s (bands at 10 k-points) and 20 s (with a search for the band edges over many further k-points) on 16 vCPUs (Intel Xeon).", "Together these used 18 vCPU-minutes."]}}